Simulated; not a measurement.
{"formula": "K3Mo10O30", "space_group": "C2/m", "property": "relaxed structure and ground state", "method": {"name": "PBEsol", "program": "dft", "in_general": "The crystal is relaxed with density functional theory in a plane-wave PAW code, using PBEsol, a GGA functional, with spin. DFT starts from a learned potential's guess (PET-MAD or PET-OMat) where that lies near the starting structure, and from the starting structure too where the guess goes far. A few collinear magnetic orders are tried wherever a moment survives, and the relaxation keeps the starting symmetry unless such an order lowers it. All this is at 0 K, for perfectly ordered crystals, without zero-point energy, spin–orbit coupling, a Hubbard U or long-range dispersion forces."}, "values": {"volume_Å3_per_atom": 14.25, "density_g_per_cm3": 4.22, "formation_energy_eV_per_atom": -2.053, "band_gap_eV": 0.0, "magnetic_order": "none"}, "structure": {"cell": {"a": 18.543, "b": 7.53, "c": 10.029, "beta": 118.91}, "sites": [["K", "2a", 0, 0, 0], ["K", "4i", 0.3159, 0, 0.7746], ["Mo", "4i", 0.2761, 0, 0.3253], ["Mo", "8j", 0.0786, 0.2454, 0.459], ["Mo", "8j", 0.1387, 0.2501, 0.8457], ["O", "4e", 0.25, 0.25, 0], ["O", "4i", 0.0797, 0, 0.4886], ["O", "4i", 0.1424, 0, 0.8302], ["O", "4i", 0.1825, 0, 0.1643], ["O", "4i", 0.2542, 0, 0.4728], ["O", "4i", 0.3449, 0, 0.1887], ["O", "4i", 0.4143, 0, 0.5061], ["O", "8j", 0.038, 0.2521, 0.6465], ["O", "8j", 0.0898, 0.279, 0.9495], ["O", "8j", 0.0999, 0.2481, 0.3127], ["O", "8j", 0.1842, 0.2575, 0.6619]], "relaxed_in": "PBEsol", "starting_structure": "a measured one from the Crystallography Open Database", "before_relaxation": {"space_group": "C2/m", "cell": {"a": 18.255, "b": 7.564, "c": 9.894, "beta": 117.6}, "sites": [["K", "2a", 0, 0, 0], ["K", "4i", 0.3118, 0, 0.7803], ["Mo", "4i", 0.2741, 0, 0.3264], ["Mo", "8j", 0.0795, 0.2446, 0.4572], ["Mo", "8j", 0.1385, 0.2501, 0.8463], ["O", "4e", 0.25, 0.25, 0], ["O", "4i", 0.0801, 0, 0.4891], ["O", "4i", 0.1412, 0, 0.8305], ["O", "4i", 0.1809, 0, 0.1633], ["O", "4i", 0.2502, 0, 0.474], ["O", "4i", 0.3437, 0, 0.187], ["O", "4i", 0.4109, 0, 0.5067], ["O", "8j", 0.0379, 0.254, 0.6459], ["O", "8j", 0.0884, 0.2821, 0.9508], ["O", "8j", 0.1014, 0.2444, 0.3085], ["O", "8j", 0.1853, 0.2578, 0.661]]}}, "measured": ["Measured at an unlisted temperature: a = 18.255 Å, b = 7.564 Å, c = 9.894 Å and β = 117.60° (Zeitschrift für Kristallographie 149, 127, 1979; COD 8103530). The relaxed volume is 1.2% larger. In the measured cell, the relaxed fractional coordinates put every atom within 0.12 Å of its measured place."], "notes_on_the_results": {"notes": ["Relaxed K₃Mo₁₀O₃₀: space group C2/m, 43 atoms in the primitive cell, 14.25 Å³ per atom, 4.22 g/cm³", "Neighbours: K1 has 10 O (4 at 2.87, 2 at 2.96 and 4 at 3.34 Å) [2 more O at 3.77 Å]. K2 has 7 O at 2.67 to 2.97 Å [3 more O at 3.52 to 3.58 Å]. Mo1 has 6 O (2 at 1.70 to 1.71, 2 at 1.95 and 2 at 2.28 to 2.32 Å, the nearest two 105° apart) [MoO₆ octahedron, uneven bonds, angles 73 to 105°]. Mo2 and Mo3 have 6 O (5 at 1.69 to 2.03 and 1 at 2.34 to 2.37 Å) [MoO₆ octahedron, uneven bonds, angles 72 to 111°]. O1, O2 and O3 have 2 Mo at 1.87 to 1.89 Å (162 to 180° apart). O4 and O5 have 1 Mo at 1.70 to 1.71 Å and 1 K at 2.67 to 2.96 Å. O6, O7 and O8 have 3 Mo (2 at 1.89 to 1.97 and 1 at 2.28 to 2.34 Å, the nearest two 147 to 162° apart). O9 has 1 Mo at 1.69 Å and 2 K at 2.87 and 2.97 Å. O10 has 1 Mo at 1.69 Å and 2 K at 2.85 and 3.34 Å. O11 has 3 Mo (1 at 1.95, 1 at 2.03 and 1 at 2.37 Å, the nearest two 105° apart) and 1 K at 2.89 Å. The shortest Mo–Mo distance is 3.16 Å and K–Mo 3.96 Å.", "Formation energy: −2.053 eV per atom, from bcc K (space group Im-3m), bcc Mo (space group Im-3m) and O₂ molecules.", "Magnetism: no moments. No lower state came from starting with parallel or opposed spins.", "Band gap (PBEsol): none, so it is a metal. Its Fermi level lies about 1.2 eV above a gap of about 0.8 eV, with 3 electrons between them for every 43 atoms. The density of states at the Fermi level, averaged over about 0.1 eV, is 0.09 per eV per atom."]}, "run_times": {"this_calculation": ["The learned potential PET-MAD, first guess at the structure, which DFT may not use (43 atoms): 21 s on 4 vCPUs (AMD EPYC).", "PBEsol single point, 15 runs: from 10 s (43 atoms, 36 k-points, light settings) to 79 s (43 atoms, 36 k-points, spin-polarised, light settings) on 16 vCPUs, summing to 8.1 min.", "PBEsol relaxation (43 atoms, 72 k-points, 7 steps): 41 s on 16 vCPUs (Intel Xeon).", "PBEsol single point with band energies (43 atoms, 100 k-points, bands at 112 k-points): 64 s on 16 vCPUs (Intel Xeon).", "Together these used 2.6 vCPU-hours."]}}